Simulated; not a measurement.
{"formula": "MgHfAu2", "space_group": "P4/mmm", "property": "electric field gradients and quadrupole couplings", "method": {"name": "r²SCAN", "program": "dft", "known_error": "These runs use the DFT code's usual PAW data, as the ground state did."}, "notes": ["The gradients are for atoms at rest. Vzz is the tensor's principal value of largest size. A coupling is the size of eQVzz/h, for the isotope's tabulated quadrupole moment Q (Stone, IAEA, INDC(NDS)-0833, 2021).", "Spin–orbit coupling is left out, which can move the gradients at and beside Hf and Au. In our tests it moved some heavy elements' by next to nothing, and Bi's in Bi₂Se₃ by over half.", "The gradients are those of the magnetic state, whose order, uneven filling of the orbitals or slight distortion can give a site a gradient or an asymmetry that the structure's symmetry forbids. Where it makes a site's atoms differ, the largest is given. An NQR line leaves out the hyperfine field of that order, which would split it.", "The remaining notes are on the crystal's structure and ground state.", "r²SCAN can give a metal moments that are too large, or that the real one lacks, and can choose the wrong order."], "caution": "Some of these results are doubtful; see the notes after them.", "structure": {"cell": {"a": 3.206, "c": 7.169}, "sites": [["Mg", "1a", 0, 0, 0], ["Hf", "1b", 0, 0, 0.5], ["Au", "2h", 0.5, 0.5, 0.2423]], "relaxed_in": "r²SCAN", "starting_structure": "a calculated one from the Alexandria database"}, "values": {"sites": {"Mg": {"Vzz_1e21_V_per_m2": 0.25, "asymmetry": 0.0, "isotope": "25Mg", "quadrupole_coupling_size_MHz": 1.19, "highest_NQR_line_MHz": 0.356}, "Hf": {"Vzz_1e21_V_per_m2": 5.56, "asymmetry": 0.0, "isotope": "177Hf", "quadrupole_coupling_size_MHz": 453, "highest_NQR_line_MHz": 97.0}, "Au": {"Vzz_1e21_V_per_m2": -3.74, "asymmetry": 0.0, "Vzz_axis": "along c", "isotope": "197Au", "quadrupole_coupling_size_MHz": 49.5, "highest_NQR_line_MHz": 24.8}}}, "ground_state": {"method": "r²SCAN", "program": "dft", "energy_above_hull_meV_per_atom": 52, "magnetic_order": "ferromagnetic", "kind_of_order_is_decided_in_this_method": false}, "notes_on_the_results": {"notes": ["By Löwdin's projections in the DFT code, Au's d orbitals hold 9.66 electrons, and dxy + dx²−y² − (dxz + dyz)/2 − dz² is +0.02, with z along the axis of Vzz. These counts move charge from anions to cations, so they compare only between sites with like neighbours, and to about 0.03 electron. A positive imbalance makes Vzz more positive, but uneven p orbitals, which aren't counted, often outweigh it.", "The gradient at Au is less sure than the known error says. Those of linear gold(I) were 11 to 38% too small, and those of square-planar gold(III) up to 1.9 mm/s off, most of all where the measured one is near zero.", "At Mg and Hf, a coarser mesh of k-points may change the gradient by up to a quarter, or by 0.04 × 10²¹ V/m² where it is small.", "The remaining notes are on the crystal's structure and ground state.", "Another structure of this formula, one from the Materials Project in space group Fm-3m, lies 50 meV per atom below the crystal.", "The magnetic order is undecided, since the lowest states are too close to rank with confidence."]}, "run_times": {"this_property": ["r²SCAN single point with electric field gradients (4 atoms, 13,750 k-points, spin-polarised): 2.2 min on 16 vCPUs (Intel Xeon).", "r²SCAN single point with electric field gradients on a coarser k-mesh as a check (4 atoms, 5,184 k-points, spin-polarised): 79 s on 4 vCPUs (Intel Xeon).", "r²SCAN single point (4 atoms, 3,600 k-points, spin-polarised): 2.1 min on 4 vCPUs (AMD EPYC).", "Together these used 49 vCPU-minutes."]}}